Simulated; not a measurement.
{"formula": "Ba3ScU2O9", "space_group": "Cm", "property": "Bader charges", "method": {"name": "r²SCAN+U (U = 1 eV on uranium), with Bader's analysis of the density", "program": "our DFT code", "known_error": "In our tests on over 100 crystals, our DFT code's and VASP's mean charges of an element differed by 0.01 e in the median, and by about 0.3 e at most, in perchlorates, where our DFT code's match a calculation with all the electrons."}, "notes": ["Sites are numbered by element in the order of the structure's list, and are given only where an element's atoms differ by 0.05 e or more.", "A Bader charge is not an oxidation state: in a salt it's usually smaller, and in an alloy it also counts how the atoms share the space.", "Our own script averages the atoms' charges, and gives any maximum of the density on a bond between two like atoms of a non-metal or metalloid to those atoms.", "The values leave out spin–orbit coupling.", "The remaining notes are on the crystal's structure and ground state.", "The ground state's moments on uranium are the spins alone, without the orbital moments that spin–orbit coupling brings. The real moments on uranium, and their order, may be quite different, or they may vanish.", "In our tests on UO₂, CeO₂ and CeF₃, the gap in r²SCAN+U was about 1 to 3 eV too narrow (against the measured gaps in Chen and Kaltsoyannis, J. Phys. Chem. C 126, 11426, 2022; Lukens et al., Chemical Science, 2023; and Itoh et al., Journal of Luminescence, 2009).", "With spin–orbit coupling a gap in r²SCAN+U is usually too narrow, so it needn't be nearer the real one than the gap without.", "r²SCAN+U can choose the wrong magnetic order, or give one to a crystal that really has none.", "With a U, an order of the f orbitals can distort a crystal far more than it really does."], "caution": "The crystal's structure or ground state is in some doubt; see the notes after the results.", "structure": {"cell": {"a": 10.563, "b": 6.109, "c": 7.526, "beta": 90.29}, "sites": [["Ba", "2a", 0, 0, 0], ["Ba", "2a", 0.331, 0, 0.6574], ["Ba", "2a", 0.664, 0, 0.3171], ["Sc", "2a", 0.3304, 0, 0.1548], ["U", "2a", 0.661, 0, 0.8369], ["U", "2a", 0.9985, 0, 0.4802], ["O", "2a", 0.174, 0, 0.3406], ["O", "2a", 0.4763, 0, 0.9759], ["O", "2a", 0.8278, 0, 0.6356], ["O", "4b", 0.0748, 0.2446, 0.6573], ["O", "4b", 0.2349, 0.244, 0.0093], ["O", "4b", 0.4239, 0.2478, 0.3112]], "relaxed_in": "r²SCAN+U (U = 1 eV on uranium)", "starting_structure": "a calculated one from the Alexandria database"}, "values": {"mean_charges_e": {"Ba": 1.58, "Sc": 2.1, "U": 2.63, "O": -1.35}, "charges_of_unlike_sites_e": {"U1": 2.51, "U2": 2.74, "O1": -1.34, "O2": -1.38, "O3": -1.33, "O4": -1.32, "O5": -1.37, "O6": -1.34}, "mean_basin_volumes_Å3": {"Ba": 24.0, "Sc": 8.4, "U": 15.5, "O": 14.6}}, "ground_state": {"method": "r²SCAN+U", "program": "our DFT code", "energy_above_hull_meV_per_atom": 26, "magnetic_order": "ferromagnetic", "kind_of_order_is_decided_in_this_method": false}, "notes_on_the_results": {"notes": ["The remaining notes are on the crystal's structure and ground state.", "The crystal's relaxation began in space group P-3m1 with 15 atoms in the primitive cell, and didn't keep that symmetry.", "The magnetic order is undecided, since an order that lay near or below parallel spins in rougher runs has no final run on this structure."]}, "run_times": {"this_property": ["Our DFT code, r²SCAN+U single point with Bader charges (15 atoms, 144 k-points, spin-polarised): 42 s on 16 vCPUs (AMD EPYC)."]}}